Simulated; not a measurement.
{"formula": "LiBH4", "space_group": "P6_3mc", "property": "infrared spectrum", "method": {"name": "r²SCAN, from the harmonic vibrations at Γ and the Born charges", "program": "dft", "known_error": "In our tests of r²SCAN on 200 measured infrared and Raman lines of 41 crystals, half of the frequencies were within 1.6% and nine in ten within 7%, soft ones worst, but no intensity was compared with a measurement."}, "notes": ["Only a few kinds of bond are examined in naming a mode's motion, so it may also stretch others.", "The lines are at their harmonic, transverse frequencies, and a negative one is imaginary. Stability away from Γ wasn't calculated. Intensities are areas, averaged over directions and for a mole of the formula as it's written. A relative one has the largest as 100, and is null where symmetry forbids the line. Brackets give the direction of the field that is absorbed. Only the main shares of the kinetic energy are given.", "Harmonic stretches of bonds to H lie several per cent above the real ones.", "The remaining notes are on the crystal's structure and ground state.", "A real form can lie above another if it is made at high pressure or temperature. DFT can also misrank two forms, as r²SCAN puts rutile above anatase, and hcp Co above bcc.", "The gap in r²SCAN is typically 20 to 30% too narrow, by our tests."], "caution": "Some of these results are doubtful; see the notes after them.", "structure": {"cell": {"a": 4.186, "c": 7.231}, "sites": [["Li", "2b", "1/3", "2/3", 0], ["B", "2b", "1/3", "2/3", 0.5719], ["H", "2b", "1/3", "2/3", 0.7395], ["H", "6c", 0.1757, 0.8243, 0.5149]], "relaxed_in": "r²SCAN", "starting_structure": "a calculated one from the Materials Project"}, "values": {"infrared_active_lines": 9, "strongest_line_cm-1": null, "as_calculated_for_the_unstable_structure": {"strongest_line_cm-1": 2509, "its_intensity_km_per_mol": 650, "total_intensity_km_per_mol": 2006, "highest_polar_longitudinal_frequency_cm-1": 2562, "lines": [{"frequency_cm-1": -258, "symmetry": "E1 (⊥ c)", "relative_intensity": 4, "raman_active": true, "kinetic_energy": "H 97%", "motion": "turns BH₄ groups"}, {"frequency_cm-1": -233, "symmetry": "E2", "relative_intensity": null, "raman_active": true, "kinetic_energy": "H 99%", "motion": "turns BH₄ groups"}, {"frequency_cm-1": 87, "symmetry": "E2", "relative_intensity": null, "raman_active": true, "kinetic_energy": "B 46%, Li 35%, H 19%", "motion": "shifts BH₄ groups"}, {"frequency_cm-1": 226, "symmetry": "B1", "relative_intensity": null, "raman_active": false, "kinetic_energy": "B 74%, H 26%", "motion": "shifts BH₄ groups"}, {"frequency_cm-1": 242, "symmetry": "A2", "relative_intensity": null, "raman_active": false, "kinetic_energy": "H 100%", "motion": "turns BH₄ groups"}, {"frequency_cm-1": 245, "symmetry": "B2", "relative_intensity": null, "raman_active": false, "kinetic_energy": "H 100%", "motion": "turns BH₄ groups"}, {"frequency_cm-1": 251, "symmetry": "A1 (∥ c)", "relative_intensity": 29, "raman_active": true, "kinetic_energy": "Li 68%, B 22%"}, {"frequency_cm-1": 273, "symmetry": "E2", "relative_intensity": null, "raman_active": true, "kinetic_energy": "Li 63%, B 28%"}, {"frequency_cm-1": 275, "symmetry": "E1 (⊥ c)", "relative_intensity": 71, "raman_active": true, "kinetic_energy": "Li 66%, B 24%"}, {"frequency_cm-1": 282, "symmetry": "B1", "relative_intensity": null, "raman_active": false, "kinetic_energy": "Li 100%"}, {"frequency_cm-1": 1069, "symmetry": "A1 (∥ c)", "relative_intensity": 5, "raman_active": true, "kinetic_energy": "H 81%, B 19%", "motion": "bends BH₄ groups"}, {"frequency_cm-1": 1076, "symmetry": "B1", "relative_intensity": null, "raman_active": false, "kinetic_energy": "H 82%, B 18%", "motion": "bends BH₄ groups"}, {"frequency_cm-1": 1090, "symmetry": "E2", "relative_intensity": null, "raman_active": true, "kinetic_energy": "H 87%", "motion": "bends BH₄ groups"}, {"frequency_cm-1": 1090, "symmetry": "E1 (⊥ c)", "relative_intensity": 6, "raman_active": true, "kinetic_energy": "H 87%", "motion": "bends BH₄ groups"}, {"frequency_cm-1": 1327, "symmetry": "E2", "relative_intensity": null, "raman_active": true, "kinetic_energy": "H 97%", "motion": "bends BH₄ groups"}, {"frequency_cm-1": 1329, "symmetry": "E1 (⊥ c)", "relative_intensity": 10, "raman_active": true, "kinetic_energy": "H 97%", "motion": "bends BH₄ groups"}, {"frequency_cm-1": 2428, "symmetry": "A1 (∥ c)", "relative_intensity": 4, "raman_active": true, "kinetic_energy": "H 99%", "motion": "stretches B–H symmetrically"}, {"frequency_cm-1": 2431, "symmetry": "B1", "relative_intensity": null, "raman_active": false, "kinetic_energy": "H 99%", "motion": "stretches B–H symmetrically"}, {"frequency_cm-1": 2451, "symmetry": "E2", "relative_intensity": null, "raman_active": true, "kinetic_energy": "H 90%", "motion": "stretches B–H antisymmetrically"}, {"frequency_cm-1": 2451, "symmetry": "E1 (⊥ c)", "relative_intensity": 80, "raman_active": true, "kinetic_energy": "H 90%", "motion": "stretches B–H antisymmetrically"}, {"frequency_cm-1": 2509, "symmetry": "A1 (∥ c)", "relative_intensity": 100, "raman_active": true, "kinetic_energy": "H 92%", "motion": "stretches B–H antisymmetrically"}, {"frequency_cm-1": 2559, "symmetry": "B1", "relative_intensity": null, "raman_active": false, "kinetic_energy": "H 92%", "motion": "stretches B–H antisymmetrically"}]}}, "ground_state": {"method": "r²SCAN", "program": "dft", "energy_above_hull_meV_per_atom": 35, "magnetic_order": "none"}, "notes_on_the_results": {"notes": ["By symmetry, the optical modes are 6E2, seen in Raman spectra alone; 4A1 + 5E1, seen in both Raman and infrared spectra; and A2 + 5B1 + B2, seen in neither.", "No line or strength counts as a value, since the structure is unstable.", "The Born charges, as means over directions and each element's atoms, are 1.07 for Li, 0.12 for B and −0.30 for H. A line's dipole needn't follow from the mean Born charges, since their principal values run from −0.79 to −0.13 for H.", "An imaginary frequency means that in r²SCAN the crystal would distort along that vibration. Moving the atoms along the vibration at 258i cm⁻¹ would lower the space group to Cc or Cm, or further, depending on how its components are combined.", "The remaining notes are on the crystal's structure and ground state.", "The crystal's relaxation moved far from the starting structure.", "The crystal lies 35 meV per atom above another structure of this formula, one from the Materials Project in space group Pnma."]}, "run_times": {"this_property": ["r²SCAN DFPT Γ-point phonons, permittivity and Born charges with their ground state (12 atoms, 144 k-points, further k-points of its own for the field's response): 14 s on 16 vCPUs (Intel Xeon)."]}}